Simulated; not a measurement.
{"formula": "C3H13Cl2N3OPt", "space_group": "P-1", "property": "relaxed structure and formation energy", "method": {"name": "r²SCAN+rVV10", "program": "dft", "known_error": "On molecular and organic crystals with hydrogen in our tests, none with a Hubbard U, it put 14 formation energies 0.1 eV per atom below their measured enthalpies, and made volumes 5% too small, on average. Its competing phases and elements may have used any of our builds. Put on one zero, their energies agreed within 0.13 meV per atom in nine of ten, but about one magnetic run in fifty ended in another state."}, "notes": ["The values with spin–orbit coupling rest on a further run, with no atom moved. All the others leave it out.", "The hull is built from a list of measured and predicted phases of these elements, in the same method. Most of those were relaxed by a learned potential and then loosely by DFT, which in a few left the potential's cell as it was.", "In our tests the cohesive energies of 22 transition metals missed by 0.4 eV per atom on average, and a compound carries its elements' errors in proportion.", "The formation energy leaves out zero-point energy, which matters with so much hydrogen, and in our tests those of compounds rich in N–H bonds lay 0.06 to 0.19 eV per atom below their measured enthalpies.", "The cohesive energy is relative to free atoms, and not to free molecules.", "An organic compound can lie far above the hull and still keep, since its bonds change only over high barriers.", "The groups are judged by their atoms' distances, and leave out bonds to metals.", "A label such as N1 counts that element's sites, in the structure's order.", "The formation energy is relative to N₂ molecules, H₂ molecules, fcc Pt, graphite, O₂ molecules and Cl₂ molecules.", "Our list of phases has no other structure of this formula, so none was compared.", "In a crystal of molecules, the gap in r²SCAN+rVV10 was typically 35 to 45% narrower than by G₀W₀ in our tests."], "values": {"formation_energy_eV_per_atom": -0.445, "energy_above_hull_meV_per_atom": 129, "cohesive_energy_eV_per_atom": 3.9, "band_gap_eV": 2.21, "gap_is_direct": false, "least_direct_gap_eV": 2.28, "density_g_per_cm3": 2.79, "volume_Å3_per_atom": 9.65, "magnetic_order": "none", "formation_energy_with_spin_orbit_eV_per_atom": -0.443, "band_gap_with_spin_orbit_eV": 2.12, "least_direct_gap_with_spin_orbit_eV": 2.18, "covalent_groups_of_non_metals_per_formula_unit": {"C3H7NO": 1, "NH3": 2}, "dimensions_of_bonding": 0, "is_polar": false, "nearest_neighbours_Å": {"N–H": 1.02, "H–C": 1.09, "C–O": 1.24, "N–C": 1.33, "N–Pt": 2.04, "Pt–Cl": 2.32}, "neighbours": {"N1": "3 C (1 at 1.33 and 2 at 1.45 Å)", "N2 and N3": "3 H at 1.02 to 1.03 Å and 1 Pt at 2.04 to 2.05 Å", "H1, H2, H3, H6, H8, H10 and H11": "1 C at 1.09 to 1.10 Å", "H4 and H9": "1 N at 1.02 Å, facing 1 Cl at 2.52 to 2.54 Å (N–H···Cl 130 to 139°)", "H5 and H12": "1 N at 1.02 Å, facing 1 Cl at 2.36 Å (N–H···Cl 159 to 164°)", "H7": "1 N at 1.03 Å, facing 1 O at 2.05 Å (N–H···O 173°)", "H13": "1 N at 1.02 Å, facing 1 O at 1.99 Å (N–H···O 167°)", "Pt": "2 N at 2.04 and 2.05 Å (92° apart) and 2 Cl at 2.32 and 2.33 Å [PtN₂Cl₂ square]", "C1": "1 H at 1.10 Å, 1 O at 1.24 Å and 1 N at 1.33 Å (O–C–N 125°)", "C2 and C3": "3 H at 1.09 Å and 1 N at 1.45 Å", "O": "1 C at 1.24 Å", "Cl1 and Cl2": "1 Pt at 2.32 to 2.33 Å"}, "shortest_distances_of_other_pairs_Å": {"Pt–Pt": 3.35}, "lowest_mixture_of_other_formulas": [{"formula": "NH4Cl", "space_group": "P-43m", "share_of_atoms": 0.522, "formation_energy_eV_per_atom": -0.706, "structure_is_from": "the Materials Project"}, {"formula": "NH3·H2O", "space_group": "Pbca", "share_of_atoms": 0.304, "formation_energy_eV_per_atom": -0.675}, {"formula": "C", "share_of_atoms": 0.13}, {"formula": "Pt", "share_of_atoms": 0.043}], "energy_above_that_mixture_meV_per_atom": 129}, "measured": ["Measured at 200 K: a = 6.234 Å, b = 6.820 Å, c = 11.583 Å, α = 105.29°, β = 96.06° and γ = 97.81° (Johnston et al., Acta Crystallographica E, 2012; COD 2235566). The relaxed volume is 4.7% smaller. In the measured cell, the relaxed fractional coordinates put every atom but H within 0.19 Å of its measured place, and every H within 0.56 Å. A measured place of H is often rough, above all where it was found with X-rays, which hardly see H and put it too near the atom that it is bonded to.", "Measured: volume 10.12 Å³/atom (200 K, diffraction)."], "structure": {"cell": {"a": 6.196, "b": 6.629, "c": 11.42, "alpha": 105.38, "beta": 96, "gamma": 97.48}, "sites": [["N", "2i", 0.0437, 0.2497, 0.4969], ["N", "2i", 0.2467, 0.7001, 0.8978], ["N", "2i", 0.4372, 0.8546, 0.1582], ["H", "2i", 0.0627, 0.178, 0.3135], ["H", "2i", 0.1014, 0.8391, 0.3617], ["H", "2i", -0.0021, 0.5674, 0.3305], ["H", "2i", 0.1428, 0.7939, 0.9398], ["H", "2i", 0.1751, 0.5462, 0.8848], ["H", "2i", 0.2442, 0.6789, 0.4355], ["H", "2i", 0.2579, 0.7267, 0.814], ["H", "2i", 0.3123, 0.1361, 0.5707], ["H", "2i", 0.3105, 0.9361, 0.15], ["H", "2i", 0.352, 0.4142, 0.5894], ["H", "2i", 0.3548, 0.2348, 0.4428], ["H", "2i", 0.3831, 0.725, 0.1864], ["H", "2i", 0.4411, 0.0456, 0.7768], ["Pt", "2i", 0.4464, 0.2486, 0.0048], ["C", "2i", 0.0526, 0.7948, 0.6192], ["C", "2i", 0.0831, 0.7069, 0.4022], ["C", "2i", 0.2794, 0.259, 0.5266], ["O", "2i", 0.2518, 0.8029, 0.6514], ["Cl", "2i", 0.0981, 0.1922, 0.8921], ["Cl", "2i", 0.3171, 0.3678, 0.1904]], "relaxed_in": "r²SCAN+rVV10", "before_relaxation": {"source": "a measured one from the Crystallography Open Database", "space_group": "P-1", "cell": {"a": 6.234, "b": 6.82, "c": 11.583, "alpha": 105.29, "beta": 96.06, "gamma": 97.81}, "sites": [["N", "2i", 0.0399, 0.2466, 0.4952], ["N", "2i", 0.2485, 0.6999, 0.896], ["N", "2i", 0.4361, 0.8403, 0.1522], ["H", "2i", 0.0314, 0.1661, 0.3182], ["H", "2i", 0.0389, 0.7845, 0.3476], ["H", "2i", 0.0608, 0.5637, 0.3667], ["H", "2i", 0.1706, 0.7943, 0.9345], ["H", "2i", 0.1786, 0.5706, 0.8897], ["H", "2i", 0.2411, 0.7612, 0.4374], ["H", "2i", 0.2604, 0.7135, 0.8208], ["H", "2i", 0.3164, 0.1835, 0.5706], ["H", "2i", 0.3222, 0.9076, 0.1419], ["H", "2i", 0.3306, 0.4203, 0.5721], ["H", "2i", 0.3402, 0.2489, 0.449], ["H", "2i", 0.3894, 0.7281, 0.1772], ["H", "2i", 0.4557, 0.0734, 0.7911], ["Pt", "2i", 0.4471, 0.2522, 0.0073], ["C", "2i", 0.0583, 0.809, 0.6198], ["C", "2i", 0.0852, 0.7125, 0.4063], ["C", "2i", 0.2758, 0.2773, 0.524], ["O", "2i", 0.2567, 0.8302, 0.6506], ["Cl", "2i", 0.1029, 0.2009, 0.8968], ["Cl", "2i", 0.3187, 0.3626, 0.1893]]}}, "notes_on_the_results": {"notes": ["DFT reaches this structure both by itself and after a learned potential has taken the relaxation's first steps. No distortion of lower symmetry was looked for, except any that an order of spins or orbitals brings, so the crystal may be unstable against one.", "The strongest bonds, judged by their lengths, form separate C₃H₇ON and PtN₂H₆Cl₂ groups, and the shortest contact between those is H–O at 1.99 Å. Between atoms other than H it is N–O at 2.99 Å.", "No moments survive from a start with parallel spins.", "The band gap is indirect, from the zone-boundary point k = (0.5, 0, −0.5) to a point near k = (0.5, −0.43, 0.33). The least direct gap lies at the zone-boundary point k = (0.5, 0, −0.5). Here k is in the reciprocal axes of the conventional cell."]}, "run_times": {"relaxation_and_ground_state": ["The learned potential PET-MAD, first guess at the structure, which DFT may not use (46 atoms): 46 s on 4 vCPUs (AMD EPYC).", "r²SCAN+rVV10 single point, 3 runs (46 atoms): from 9 s (18 k-points) to 25 s (24 k-points, spin-polarised) on 16 vCPUs (Intel Xeon), summing to 49 s.", "r²SCAN+rVV10 relaxation, 4 runs (46 atoms): from 19 s (108 k-points, 2 steps) to 35 s (24 k-points, 11 steps) on 16 vCPUs, summing to 1.7 min.", "r²SCAN+rVV10 single point with band energies, 3 runs (46 atoms, 24 k-points): from 7 s (bands at 15 k-points) to 12 s (bands at 82 k-points) on 16 vCPUs (AMD EPYC), summing to 31 s.", "r²SCAN+rVV10+SOC single point with band energies (46 atoms, 18 k-points, bands at 12 k-points): 18 s on 16 vCPUs (AMD EPYC).", "Together these used 56 vCPU-minutes."]}}